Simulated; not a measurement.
{"formula": "Ag6AuF12", "space_group": "P-1", "property": "a calculation that gave no result", "of": {"calculation": "magnetocrystalline anisotropy", "settings": {"functional": "r2SCAN", "self-consistent": false}}, "method": {"name": "magnetocrystalline anisotropy, for the crystal as relaxed in r²SCAN", "program": "dft"}, "notes": ["The remaining notes are on the crystal's structure and ground state.", "r²SCAN can choose the wrong magnetic order, or give one to a crystal that really has none."], "caution": "The crystal's structure or ground state is in some doubt; see the notes after the results.", "structure": {"cell": {"a": 6.541, "b": 6.545, "c": 7.154, "alpha": 100.49, "beta": 102.78, "gamma": 97.16}, "sites": [["Ag", "2i", 0.1374, 0.3074, 0.5998], ["Ag", "2i", 0.311, 0.599, 0.1407], ["Ag", "2i", 0.3984, 0.8429, 0.6719], ["Au", "1a", 0, 0, 0], ["F", "2i", 0.0509, 0.8984, 0.6465], ["F", "2i", 0.0541, 0.2914, 0.9715], ["F", "2i", 0.1485, 0.5881, 0.3813], ["F", "2i", 0.305, 0.9887, 0.0739], ["F", "2i", 0.3421, 0.5429, 0.8291], ["F", "2i", 0.4165, 0.1925, 0.5821]], "relaxed_in": "r²SCAN", "starting_structure": "a calculated one from the Alexandria database"}, "ground_state": {"method": "r²SCAN", "program": "dft", "energy_above_hull_meV_per_atom": 38, "magnetic_order": "ferromagnetic", "kind_of_order_is_decided_in_this_method": false}, "notes_on_the_results": {"notes": ["The anisotropy is not settled, since second variation couldn't be solved, and self-consistent runs alone aren't made for an order of so low a symmetry. The finest k-mesh has 144 points, with a smearing of 0.1 eV.", "The remaining notes are on the crystal's structure and ground state.", "The magnetic order is undecided, since the lowest states are too close to rank with confidence.", "Without a U, the gap in r²SCAN of a compound with moments on an open d shell can be several times too narrow."]}, "run_times": {"this_calculation": ["r²SCAN single point with force-theorem magnetic anisotropy, stopped by an error (19 atoms, 144 k-points, spin-polarised): 2.0 min on 16 vCPUs (AMD EPYC).", "r²SCAN single point (19 atoms, 144 k-points, spin-polarised): 78 s on 16 vCPUs (AMD EPYC).", "pymatgen, Ewald sums of magnetic dipoles: 2 s on 4 vCPUs (AMD EPYC).", "Together these used 53 vCPU-minutes."]}}